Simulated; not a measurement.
{"formula": "CsBi2CuS4", "space_group": "Cmc2_1", "property": "refractive index and optical absorption", "method": {"name": "r²SCAN with spin–orbit coupling, by independent particles, with the shift that would give HSE06's gap without the coupling, and without excitons, local fields or phonons", "program": "dft", "known_error": "In our tests it missed 15 measured gaps of compounds of Tl, Pb or Bi by 0.4 eV on average, mostly too low, and eight refractive indices were 4% too high."}, "notes": ["Each transition is smeared by 0.1 eV, which limits how well an onset is placed.", "The remaining notes are on the crystal's structure and ground state.", "The ground state's two gaps alone don't show whether spin–orbit coupling has inverted the bands.", "r²SCAN+rVV10 puts Cu's and Ag's filled d levels too high, so such a compound's gap is typically 0.6 to 1.1 eV too narrow, and can close.", "With spin–orbit coupling a gap in r²SCAN+rVV10 is usually too narrow, unless the bands are inverted, so it needn't be nearer the real one than the gap without."], "caution": "Some of these results are doubtful; see the notes after them.", "values": {"refractive_index_at_long_wavelengths": 3.5, "electronic_permittivity": 12.3, "refractive_index_at_589_nm": 3.98, "refractive_index_at_589_nm_by_polarisation": {"along a": 4.0, "along b": 3.83, "along c": 4.2}, "birefringence_at_long_wavelengths": 0.279, "birefringence_at_589_nm": 0.364, "abbe_number": null, "onset_of_direct_absorption_at_1_per_μm_eV": 0.86, "onset_above_band_gap_eV": 0.04, "onset_of_direct_absorption_at_10_per_μm_eV": 1.7, "direct_absorption_at_589_nm_per_μm": 22, "efficiency_of_an_ideal_solar_cell_0.5_μm_thick_by_direct_absorption_percent": 25.4}, "structure": {"cell": {"a": 4.054, "b": 14.155, "c": 14.423}, "sites": [["Cs", "4a", 0, 0.1038, 0], ["Bi", "4a", 0, 0.3591, 0.1984], ["Bi", "4a", 0, 0.3718, 0.8102], ["Cu", "4a", 0, 0.1603, 0.5063], ["S", "4a", 0, 0.0033, 0.7575], ["S", "4a", 0, 0.2568, 0.6395], ["S", "4a", 0, 0.258, 0.3571], ["S", "4a", 0, 0.4099, 0.9932]], "relaxed_in": "r²SCAN+rVV10", "starting_structure": "a measured one from the Crystallography Open Database"}, "ground_state": {"method": "r²SCAN+rVV10", "program": "dft", "energy_above_hull_meV_per_atom": 3, "magnetic_order": "none"}, "notes_on_the_results": {"notes": ["Every transition is moved up by 0.55 eV, which without the coupling would make the least direct gap 1.27 eV, as in HSE06. The coupling narrows r²SCAN's least direct gap by 0.41 eV, to 0.31 eV, which the shift makes 0.86 eV. It narrows r²SCAN's band gap by 0.45 eV, and the same change turns the 1.27 eV in HSE06 into 0.82 eV.", "All polarisations reach 1 per μm together, at 0.86 eV.", "Up to 8 eV, the mean ε₂, smoothed, has a peak of 14 at 3.1 eV.", "Light of 589 nm lies above the direct gap, so the index there is the real part of a complex one, which we haven't tested and which can change fast with the wavelength. The mean index doesn't rise from 656 nm to 486, where it is 3.98 and 3.72, so it has no Abbe number.", "Sunlight (AM1.5G) offers 53.5 mA/cm² above the band gap of 0.82 eV, of which a film 500 nm thick on a mirror, with no reflection at its front, absorbs 51.9. With only the radiative loss of a perfect absorber with that gap, a film's efficiency would be 25.4%. That is as uncertain as the absorption near the edge.", "Without the coupling, by the same functional and shift, absorption would reach 1 per μm at 1.36 eV, which is 0.09 eV above its band gap of 1.27 eV; the spread between polarisations would be 0.14 eV; at 589 nm the absorption would be 6.4 per μm and the index 4.00; a film's efficiency would be 28.6%.", "The shift exceeds the unshifted direct gap with the coupling, so the strength of the absorption near the edge is uncertain. The coupling could be strong enough here to have inverted the bands, which this crystal's symmetry wouldn't show. If it has, this isn't an ordinary insulator's spectrum.", "HSE06's own gap with the coupling is 0.63 eV, where this spectrum takes 0.82."]}, "run_times": {"this_property": ["r²SCAN single point, 2 runs (16 atoms): 15 s (24 k-points) and 31 s (96 k-points) on 4 vCPUs (AMD EPYC).", "r²SCAN single point with band energies (16 atoms, 80 k-points, bands at 84 k-points): 25 s on 16 vCPUs (AMD EPYC).", "r²SCAN single point with band energies, 2 runs (16 atoms, 80 k-points): 33 s (bands at 13 k-points) and 37 s (bands at 14 k-points) on 4 vCPUs (AMD EPYC).", "HSE06 single point with band energies (16 atoms, 40 k-points, bands at 4 k-points): 54 s on 32 vCPUs (AMD EPYC).", "r²SCAN+SOC single point with band energies (16 atoms, 48 k-points, with a search for the band edges over many further k-points): 53 s on 16 vCPUs (AMD EPYC).", "r²SCAN+SOC ground state and band symmetries (16 atoms, 72 k-points): 2.9 min on 16 vCPUs (AMD EPYC).", "r²SCAN+SOC single point with independent-particle optics (16 atoms, 180 k-points, 1,440-point k-mesh for the optics, 150 empty bands): 52 min on 32 vCPUs (AMD EPYC).", "r²SCAN single point with independent-particle optics (16 atoms, 180 k-points, 1,440-point k-mesh for the optics, 75 empty bands): 6.8 min on 16 vCPUs (AMD EPYC).", "r²SCAN single point with independent-particle optics (16 atoms, 80 k-points, 75 empty bands): 16 min on 4 vCPUs (AMD EPYC).", "Together these used 32 vCPU-hours."]}}